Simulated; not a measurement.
{"formula": "YRhIr", "space_group": "Imma", "property": "surface energy and work function", "of": {"face": "(0 1 1)", "terminations": ["Rh, with Y at 0.55 Å beneath it as cut", "Y, with RhIr2 at 1.62 Å beneath it as cut"]}, "method": {"name": "r²SCAN on a slab", "program": "dft", "known_error": "In our r²SCAN tests, work functions were 0.2 eV too low on average and up to 0.7 (37 faces of 16 crystals), and five elements' mean surface energies within 21% of measurement; compounds' are untested."}, "notes": ["The surface stress is rough: in our test on one face of a metal, it went from 0.8 to 1.9 N/m with the mesh and the thickness.", "The cut breaks 20.4 Y–Rh (3.11 to 3.13 Å), 16.3 Y–Ir (3.11 Å), 12.3 Y–Y (3.24 to 3.27 Å), 8.2 Rh–Ir (2.66 Å) and 4.1 Rh–Rh (2.65 Å) bonds per nm², for the two new faces together.", "The slab's two sides differ, so its energy and stress are their means, and any pair of numbers is in the order of the terminations.", "The slab is bare and stoichiometric. A learned potential (PET-OMat) chose its cut and starting positions, from which r²SCAN relaxed it, with its middle held. A reconstruction may have been missed, and no other thickness was tried.", "The values leave out spin–orbit coupling."], "structure": {"cell": {"a": 5.313, "b": 5.303, "c": 7.538}, "sites": [["Y", "4e", 0, 0.25, 0.6239], ["Rh", "4a", 0, 0, 0], ["Ir", "4c", 0.25, 0.25, 0.25]], "relaxed_in": "r²SCAN", "starting_structure": "a calculated one from the Alexandria database", "slab": {"atoms": 24, "thickness_A": 17.3, "surface_cell": {"a": 5.31, "b": 5.32, "gamma": 60.0}}}, "values": {"mean_surface_energy_J_per_m2": 2.01, "work_function_eV": [3.19, 2.13], "mean_tensile_surface_stress_averaged_over_directions_N_per_m": 3.3, "outer_atoms_move_out_from_slab_middle_A": [{"Rh": -0.09}, {"Y": -0.24}]}, "ground_state": {"method": "r²SCAN", "program": "dft", "energy_above_hull_meV_per_atom": 0, "magnetic_order": "none"}, "notes_on_the_results": {"notes": ["Another cut of this face gives 1.98 J/m²."]}, "run_times": {"this_property": ["The learned potential PET-OMat, first guess at the structure, which DFT may not use (6 atoms): 9 s on 4 vCPUs (AMD EPYC).", "The learned potential PET-OMat, screening and relaxations of candidate slabs, 3 runs (at most 112 atoms): from 32 s (1 face) to 3.4 min (12 faces) on 16 vCPUs, summing to 4.8 min.", "r²SCAN relaxation in a fixed cell, 7 runs (cell with vacuum): from 21 s (24 atoms, 49 k-points, 5 steps) to 2.2 min (48 atoms, 28 k-points, 6 steps) on 16 vCPUs, summing to 8.6 min.", "r²SCAN single point, 12 runs: from 19 s (6 atoms, 2,178 k-points) to 3.1 min (48 atoms, 66 k-points, cell with vacuum) on 16 vCPUs, summing to 15 min.", "r²SCAN single point, 2 runs (6 atoms, 1,815 k-points): 92 to 95 s each on 4 vCPUs (Intel Xeon).", "Together these used 7.9 vCPU-hours.", "These runs were for 7 cuts of its faces together."]}}